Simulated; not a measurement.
{"formula": "SrCaRh", "space_group": "Pmma", "property": "relaxed structure and formation energy", "method": {"name": "r²SCAN", "program": "dft", "known_error": "On alloys and other crystals with few anions or none in our tests, it missed measured formation enthalpies by 0.05 eV per atom and volumes by 1.5% on average. Its competing phases and elements may have used any of our builds. Put on one zero, their energies agreed within 0.13 meV per atom in nine of ten, but about one magnetic run in fifty ended in another state."}, "notes": ["A learned potential took the relaxation's first steps, and DFT finished it. No distortion of lower symmetry was looked for, except any that an order of spins or orbitals brings, so the crystal may be unstable against one.", "The hull is built from a list of measured and predicted phases of these elements, in the same method. Most of those were relaxed by a learned potential and then loosely by DFT, which in a few left the potential's cell as it was.", "In our tests the cohesive energies of 22 transition metals missed by 0.4 eV per atom on average, and a compound carries its elements' errors in proportion.", "The states at the Fermi level are averaged over about 0.1 eV.", "A label such as Sr1 counts that element's sites, in the structure's order.", "The formation energy is relative to fcc Sr (ferromagnetic in r²SCAN, unlike the real metal; the moments lower that metal by about 8 meV per Sr atom), fcc Ca and fcc Rh.", "Our list of phases has no other structure of this formula, so none was compared."], "structure": {"cell": {"a": 14.14, "b": 4.438, "c": 8.197}, "sites": [["Sr", "2e", 0.25, 0, 0.1378], ["Sr", "4i", 0.0438, 0, 0.7986], ["Ca", "2f", 0.25, 0.5, 0.799], ["Ca", "4j", 0.1302, 0.5, 0.4196], ["Rh", "2e", 0.25, 0, 0.5532], ["Rh", "4j", 0.0904, 0.5, 0.0527]], "relaxed_in": "r²SCAN", "before_relaxation": {"source": "a calculated one from the Alexandria database", "space_group": "Pmma", "cell": {"a": 14.182, "b": 4.455, "c": 8.216}, "sites": [["Sr", "2e", 0.25, 0, 0.1406], ["Sr", "4i", 0.0443, 0, 0.7975], ["Ca", "2f", 0.25, 0.5, 0.801], ["Ca", "4j", 0.1295, 0.5, 0.4214], ["Rh", "2e", 0.25, 0, 0.5538], ["Rh", "4j", 0.092, 0.5, 0.0544]]}}, "values": {"formation_energy_eV_per_atom": -0.245, "energy_above_hull_meV_per_atom": 48, "cohesive_energy_eV_per_atom": 3.35, "band_gap_eV": 0.0, "states_at_fermi_level_per_eV_per_atom": 0.49, "unenhanced_sommerfeld_coefficient_mJ_per_K2_per_mol_of_atoms": 1.15, "density_g_per_cm3": 4.47, "volume_Å3_per_atom": 28.58, "magnetic_order": "none", "dimensions_of_bonding": 3, "is_polar": false, "nearest_neighbours_Å": {"Rh–Rh": 2.7, "Ca–Rh": 3.0, "Sr–Rh": 3.11}, "neighbours": {"Sr1": "5 Rh (4 at 3.24 and 1 at 3.41 Å) and 6 Ca (2 at 3.55 and 4 at 3.62 Å)", "Sr2": "5 Rh (2 at 3.11, 2 at 3.16 and 1 at 3.54 Å), 1 Sr at 3.53 Å and 6 Ca (2 at 3.66, 2 at 3.77 and 2 at 4.01 Å)", "Ca1": "4 Rh (2 at 3.00 and 2 at 3.07 Å), 2 Ca at 3.54 Å and 6 Sr (2 at 3.55 and 4 at 3.66 Å)", "Ca2": "3 Rh (2 at 3.00 and 1 at 3.06 Å), 3 Ca (1 at 3.39, 1 at 3.54 and 1 at 3.91 Å) and 6 Sr (2 at 3.62, 2 at 3.77 and 2 at 4.01 Å)", "Rh1": "6 Ca at 3.00 Å and 3 Sr (1 at 3.41 and 2 at 3.54 Å)", "Rh2": "1 Rh at 2.70 Å, 2 Ca at 3.06 and 3.07 Å and 6 Sr (2 at 3.11, 2 at 3.16 and 2 at 3.24 Å)"}, "lowest_mixture_of_other_formulas": [{"formula": "Sr6Rh", "space_group": "Pnma", "share_of_atoms": 0.389, "formation_energy_eV_per_atom": -0.149, "structure_is_from": "Alexandria"}, {"formula": "Ca5Rh2", "space_group": "C2/c", "share_of_atoms": 0.34, "formation_energy_eV_per_atom": -0.333, "structure_is_from": "Alexandria"}, {"formula": "CaRh2", "space_group": "P6_3/mmc", "share_of_atoms": 0.271, "formation_energy_eV_per_atom": -0.448, "structure_is_by_analogy": true}], "energy_above_that_mixture_meV_per_atom": 48}, "notes_on_the_results": {"notes": ["No lower state came from starting with parallel or opposed spins."]}, "run_times": {"relaxation_and_ground_state": ["The learned potential PET-MAD, first guess at the structure, which DFT may not use (18 atoms): 11 s on 4 vCPUs (Intel Xeon).", "r²SCAN single point, 3 runs (18 atoms): from 33 s (96 k-points, light settings) to 3.4 min (24 k-points, spin-polarised) on 4 vCPUs (Intel Xeon), summing to 4.5 min.", "r²SCAN single point, 9 runs: from 15 s (18 atoms, 72 k-points, spin-polarised, light settings) to 44 s (36 atoms, 48 k-points, spin-polarised, light settings) on 16 vCPUs (AMD EPYC), summing to 3.6 min.", "r²SCAN relaxation (18 atoms, 72 k-points, 5 steps): 18 s on 16 vCPUs (AMD EPYC).", "r²SCAN single point with band energies (18 atoms, 135 k-points, bands at 114 k-points): 32 s on 16 vCPUs (AMD EPYC).", "Together these used 89 vCPU-minutes."]}}